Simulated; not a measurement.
{"formula": "Rb3AcO3", "space_group": "Imma", "property": "effective masses", "method": {"name": "r²SCAN+rVV10 without spin–orbit coupling or phonons, as the bare bands' conductivity masses, averaged over each edge's carriers at 300 K", "program": "The DFT code and BoltzTraP2 26.3.1"}, "notes": ["A carrier's mass is the harmonic mean over directions.", "The distance to the next band is the least at one k-point, among the states within 0.1 eV of the edge.", "Spin–orbit coupling on its heavy atoms can change the masses markedly.", "The remaining notes are on the crystal's structure and ground state.", "With spin–orbit coupling a gap in r²SCAN+rVV10 is usually too narrow, so it needn't be nearer the real one than the gap without."], "caution": "Some of these results are doubtful; see the notes after them.", "structure": {"cell": {"a": 7.542, "b": 7.898, "c": 11.62}, "sites": [["Rb", "4e", 0, 0.25, 0.2222], ["Rb", "8f", 0.2502, 0, 0], ["Ac", "4e", 0, 0.25, 0.7788], ["O", "4e", 0, 0.25, 0.9799], ["O", "8g", 0.25, 0.5444, 0.25]], "relaxed_in": "r²SCAN+rVV10", "starting_structure": "a calculated one from the Alexandria database"}, "values": {"electron_mass_mₑ": 0.47, "electron_masses_by_direction_mₑ": {"along c": 0.42, "along a": 0.5, "along b": 0.51}, "electron_density_of_states_mass_mₑ": 0.46, "effective_density_of_conduction_states_at_300_K_per_cm3": 7.9e+18, "conduction_bottom_at": "Γ", "distance_to_the_next_conduction_band_eV": 1.36, "hole_mass_mₑ": 2.4, "hole_masses_by_direction_mₑ": {"along a": 1.4, "along b": 1.9, "along c": 41}, "hole_density_of_states_mass_mₑ": 3.8, "effective_density_of_valence_states_at_300_K_per_cm3": 1.8e+20, "valence_top_at": "Γ", "distance_to_the_next_valence_band_eV": 0.06}, "ground_state": {"method": "r²SCAN+rVV10", "program": "dft", "energy_above_hull_meV_per_atom": 47, "magnetic_order": "none"}, "notes_on_the_results": {"notes": ["The gap of these bands, 1.09 eV, is well under HSE06's with spin–orbit coupling, 1.83, so their edges may be other states than the real ones, or have other shapes.", "The remaining notes are on the crystal's structure and ground state.", "At its size, the gap in r²SCAN+rVV10 is typically 20 to 40% too narrow, by our tests, and can be under half the real one."], "on_the_method": {"known_error": "These bands' gap is far from HSE06's, which our tests don't cover, and a light band's mass can then be off by a factor of two or more."}}, "run_times": {"this_property": ["r²SCAN+rVV10 single point with band energies, 6 runs (14 atoms, 3×3×3 k-mesh): from 10 s (bands at 33 k-points) to 70 s (bands at 320 k-points) on 16 vCPUs, summing to 3.2 min.", "BoltzTraP2, band interpolation and Boltzmann transport (14 atoms, 5 bands, 481 irreducible k-points): 8 s on 4 vCPUs (AMD EPYC).", "Together these used 52 vCPU-minutes."]}}